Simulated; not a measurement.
{"formula": "InAl7N8", "space_group": "Cm", "property": "a dopant's or impurity's charge states, levels and formation energy", "of": {"defect": "Mg on Al's site", "site": ["Al", "2a", 0.0872, 0, 0.6678]}, "series": ["Guests on Al's site in InAl7N8 (Cm)", "Mg on Al's site in different crystals"], "results": {"r²SCAN": {"method": {"name": "r²SCAN supercell at one k-point, searched from several starting structures in PBEsol, corrected for its size, and set against HSE06's band edges, with the energies of the states that are stable or nearly so from a larger supercell of 128 atoms", "program": "VASP 6.6.1 for the supercells and the alignment of the band edges, and our DFT code for the host's permittivities, gap in HSE06 and competing phases, with our own scripts for the search, the relaxations and the size correction", "known_error": "As it's run here, 23 levels of single acceptors were 0.20 eV from measured ones on average, or 48% of their mean depth, and mostly too deep. It gave no value for 1 more, which may be the harder ones. The tests of the method as it's run here weren't blind: the calculation, and our rules for which values count, were refined after results on those cases had been seen, though nothing was fitted to them. With earlier builds and no larger supercell, a blind test missed our pass mark on 15 acceptors, whose depths were 0.20 eV from measured ones on average (75% of the mean depth), and mostly too large. Localised holes have come out as much as 0.8 eV too deep, which for Zn in Ga₂O₃ was 108% of the measured depth. Formation energies were checked only for 8 interstitial 3d metals in Si, and were 0.43 eV (16%) from measured ones on average, and mostly too low.", "formation_energies": "They are VASP's, all raised by 0.03 eV, which is our DFT code's difference from it on single points at a charge of −1, each with its own elements. That is because VASP's PAW files here are lighter."}, "values": {"host_band_gap_in_HSE06_eV": 4.53, "stable_charges": [0, -1], "further_charges_may_be_stable": true, "transition_levels": [{"charges": "0/-1", "rests_on": "the carrier's orbital in the distorted cell without it, which avoids self-interaction", "above_valence_band_eV": 0.87, "below_conduction_band_eV": 3.66}], "formation_energy_with_fermi_level_at_valence_band_top_eV": {"0": 1.63, "-1": 2.5}, "formation_energy_with_fermi_level_in_mid_gap_eV": 0.24, "growth_for_these_energies": {"chemical_potentials_from_elements_at_0_K_eV": {"Mg": -1.4, "Al": -3.06}, "in_equilibrium_with": ["the phases into which the crystal would decompose, in its place", "elemental In", "solid InN from the Materials Project", "solid Mg₃N₂ from the Materials Project", "solid AlN from the Materials Project"]}, "unpaired_electrons": {"0": 1, "-1": 0}}, "bader_charges": {"method": "Bader's partition of r²SCAN's density in our DFT code, on VASP's structures and spins, in units of e. They are usually much smaller than formal charges.", "by_the_cell's_charge": {"−1": {"guest": 1.69, "atom_that_it_replaces": 2.49, "nearest_neighbours": [{"element": "N", "count": 4, "mean_charge": -2.42, "in_the_perfect_crystal": -2.44}]}}}, "second_code": {"method": "Our DFT code repeated the stable states in r²SCAN as single points on VASP's structures and spins, with its own PAW files and its own energies of the elements. It then searched each for a lower electronic state, with the spin free and the atoms held. The structures, the band edges, any change in a larger supercell and any hydrogen-like estimate are taken from the first calculation, so those aren't checked. For a localised carrier only the closed shell at its structure was repeated, since its energy is taken from that.", "levels_above_valence_band": {"(0/−1)": {"VASP_eV": 0.87, "dft_eV": 0.87, "difference_as_percent_of_the_gap": -0.1}}, "formation_energy_from_the_elements_in_mid_gap": {"VASP_eV": 1.87, "dft_eV": 1.9, "difference_as_percent": 1.3}, "search_by_charge": {"−1": "It found no state more than 0.05 eV lower."}}}, "HSE06": {"method": {"name": "HSE06 supercell at one k-point, with the atoms relaxed from where r²SCAN left them after a search in PBEsol, and corrected for its size, with r²SCAN's changes of energy in a larger supercell of 128 atoms", "program": "Our DFT code, after the semilocal runs in VASP 6.6.1, with our own scripts for the search, the relaxations and the size correction", "known_error": "As it's run here, 22 levels of single acceptors were 0.12 eV from measured ones on average, or 29% of their mean depth. It gave no value for 2 more, which may be the harder ones. The tests of the method as it's run here weren't blind: the calculation, and our rules for which values count, were refined after results on those cases had been seen, though nothing was fitted to them. It usually binds a localised hole less deeply than the study in r²SCAN does."}, "values": {"host_band_gap_eV": 4.54, "stable_charges": [0, -1], "further_charges_may_be_stable": true, "transition_levels": [{"charges": "0/-1", "above_valence_band_eV": null, "below_conduction_band_eV": null}]}}, "DD-RSH-CAM": {"method": {"name": "DD-RSH-CAM supercell at one k-point, with the atoms relaxed from where r²SCAN left them after a search in PBEsol, and from its own state with a further hole, and corrected for its size, with r²SCAN's changes of energy in a larger supercell of 128 atoms", "program": "Our DFT code, after the semilocal runs in VASP 6.6.1, with our own scripts for the search, the relaxations and the size correction", "known_error": "As it's run here, 20 levels of single acceptors were 0.53 eV from measured ones on average, or 122% of their mean depth, and mostly too deep. We count that as a miss. It gave no value for 4 more, which may be the harder ones. The tests of the method as it's run here weren't blind: the calculation, and our rules for which values count, were refined after results on those cases had been seen, though nothing was fitted to them. Localised holes have come out over 1 eV too deep, which for Li in MgO is over 150% of the measured depth."}, "values": {"host_band_gap_eV": 5.22, "stable_charges": [1, 0, -1], "further_charges_may_be_stable": true, "transition_levels": [{"charges": "+1/0", "above_valence_band_eV": 0.45, "below_conduction_band_eV": 4.77}, {"charges": "0/-1", "above_valence_band_eV": 1.12, "below_conduction_band_eV": 4.09}], "capture_of_a_carrier": {"charge_before": 0, "captures": "electron", "zero_phonon_line_eV": 4.09, "relaxation_energy_eV": 0.69, "mean_phonon_energy_meV": 68, "huang_rhys_factor": 10.2, "classical_barrier_to_nonradiative_capture_eV": 4.17, "emission_peak_if_radiative_eV": 3.4, "emission_width_at_300_K_eV": 0.55}}}}, "agreement": "The functionals r²SCAN, HSE06 and DD-RSH-CAM agree that this defect can turn negative (an acceptor level), but not on whether it can also turn positive (a donor level): in r²SCAN and HSE06 it is stable at a charge of 0 and −1; in DD-RSH-CAM at +1, 0 and −1. A level counts here however deep it is, and needn't dope the crystal. Further charges may be stable in each. The one level that can be compared is (0/−1): r²SCAN and DD-RSH-CAM put it 19% and 21% of the way up their gaps, and differ by 2% of the gap. Levels that aren't settled in HSE06 are left out of this comparison, and may differ more. These results aren't independent: the hybrids start from r²SCAN's structures and spins, from each other's, or from their own with a further hole, and try no other charge, and r²SCAN takes HSE06's band edges. At a charge of +1 their spins differ, with a net moment of 0 μB in r²SCAN, 0 μB in HSE06 and 2 μB in DD-RSH-CAM.", "formation_energy_from_the_elements_in_mid_gap": {"about": "The guest comes from its element at 0 K, and any atom that it replaces returns to its own, so no compound limits their chemical potentials. The Fermi level is in the middle of HSE06's gap, and each method has its own lowest charge there. The elements have r²SCAN's structures and magnetic orders in each method, but for weak moments and moves worth under 0.05 eV, and any change that r²SCAN found in a larger supercell is added in each, unless the notes on HSE06 say otherwise. Unless it's noted otherwise, the r²SCAN and rev-vdW-DF2 values are VASP's, shifted by our DFT code's difference from it on single points in r²SCAN. The HSE06 value comes from the same code and supercells as its levels, with no dispersion forces. The rev-vdW-DF2 value comes from single points in VASP on r²SCAN's structures and spins, at each charge within 0.5 eV of the lowest in r²SCAN. HSE06's and rev-vdW-DF2's formation energies haven't been checked against measurements.", "r²SCAN": {"program": "VASP, shifted towards our DFT code", "charge": -1, "energy_eV": 1.9}, "HSE06": {"program": "our DFT code", "charge": -1, "energy_eV": 1.91, "by_charge_with_fermi_level_at_valence_band_top_eV": {"−1": 4.18}}, "rev-vdW-DF2": {"program": "VASP, shifted towards our DFT code", "charge": -1, "energy_eV": 1.85}, "agreement": {"on_the_sign": "they agree", "spread_eV": 0.06, "spread_as_percent_of_the_mean_size": 3}}, "explaining_quantities": {"about": "These are for the first supercell, and the charges that came out stable, except those whose energy is only an estimate. Each functional relaxes from the last one's structure, and stops once it's predicted to gain under 8 meV more (16 in r²SCAN, after its first step), so distances may be a few hundredths of an Å off its own minimum, or still the last one's. One k-point can split bonds that should be equal, by as much as 6% for a soft centre in a narrow gap, and so a splitting of that size doesn't show a real distortion. A guest's move off its site may be false too. Orbitals are Kohn–Sham ones at the supercell's one k-point, which misses the band edges, and count from that functional's own valence-band top with no correction for the cell's charge, so they aren't transition levels. The nearest atoms needn't all be bonded.", "host_band_edges_on_r²SCAN's_structure_with_the_mean_potentials_aligned": {"r²SCAN": {"valence_band_top_eV": 0.0, "conduction_band_bottom_eV": 3.81}, "HSE06": {"valence_band_top_eV": -0.63, "conduction_band_bottom_eV": 3.9}}, "host_static_permittivity_in_r²SCAN_principal_values": [8.3, 8.3, 9.5], "r²SCAN": {"moments_and_shares": "within VASP's atomic spheres", "nearest_atoms_of_the_replaced_atom_Å": {"N": [1.89, 1.92, 1.92, 1.92]}, "by_charge": {"0": {"nearest_atoms_Å": {"N": [2.03, 2.03, 2.08, 2.11]}, "guest_off_its_site_Å": 0.07, "largest_move_of_a_host_atom_Å": 0.18, "percent_of_the_trapped_carrier_on_the_guest": 2}, "-1": {"no_atom_moved_in_this_functional": true, "nearest_atoms_Å": {"N": [2.03, 2.06, 2.06, 2.08]}, "guest_off_its_site_Å": 0.02, "largest_move_of_a_host_atom_Å": 0.15, "the_cell's_moment_μB": 0, "highest_filled_orbital": {"eV": 0.1, "percent_on_the_guest": 1}, "lowest_empty_orbital": {"eV": 4.78, "percent_on_the_guest": 0}}}}, "HSE06": {"moments_and_shares": "Hirshfeld's and Voronoi's, in our DFT code", "nearest_atoms_of_the_replaced_atom_Å": {"N": [1.89, 1.92, 1.92, 1.92]}, "by_charge": {"-1": {"nearest_atoms_Å": {"N": [2.03, 2.07, 2.07, 2.08]}, "guest_off_its_site_Å": 0.01, "largest_move_of_a_host_atom_Å": 0.15, "the_cell's_moment_μB": 0, "highest_filled_orbital": {"eV": 0.08, "percent_on_the_guest": 1}, "lowest_empty_orbital": {"eV": 5.55, "percent_on_the_guest": 1}}}}, "DD-RSH-CAM": {"moments_and_shares": "Hirshfeld's and Voronoi's, in our DFT code", "nearest_atoms_of_the_replaced_atom_Å": {"N": [1.89, 1.92, 1.92, 1.92]}, "by_charge": {"+1": {"nearest_atoms_Å": {"N": [2.0, 2.04, 2.08, 2.27]}, "guest_off_its_site_Å": 0.09, "largest_move_of_a_host_atom_Å": 0.27, "the_cell's_moment_μB": 2, "moment_on_the_guest_μB": 0.06, "highest_filled_orbital": {"eV": -0.17, "percent_on_the_guest": 0}, "lowest_empty_orbital": {"eV": 1.91, "percent_on_the_guest": 3}}, "0": {"nearest_atoms_Å": {"N": [2.03, 2.03, 2.08, 2.17]}, "guest_off_its_site_Å": 0.09, "largest_move_of_a_host_atom_Å": 0.21, "the_cell's_moment_μB": 1, "moment_on_the_guest_μB": 0.02, "highest_filled_orbital": {"eV": -0.11, "percent_on_the_guest": 1}, "lowest_empty_orbital": {"eV": 2.1, "percent_on_the_guest": 3}}, "-1": {"nearest_atoms_Å": {"N": [2.03, 2.07, 2.07, 2.08]}, "guest_off_its_site_Å": 0.01, "largest_move_of_a_host_atom_Å": 0.16, "the_cell's_moment_μB": 0, "highest_filled_orbital": {"eV": 0.08, "percent_on_the_guest": 1}, "lowest_empty_orbital": {"eV": 6.33, "percent_on_the_guest": 1}}}}}, "structure": {"host": {"relaxed_in": "r²SCAN", "relaxed_by": "our DFT code", "cell": {"a": 10.17, "b": 6.315, "c": 7.464, "beta": 132.77}, "sites": [["In", "2a", 0, 0, 0], ["Al", "2a", 0.0872, 0, 0.6678], ["Al", "2a", 0.5008, 0, 0.0076], ["Al", "2a", 0.5767, 0, 0.6676], ["Al", "4b", 0.2497, 0.2528, 0.5039], ["Al", "4b", 0.3373, 0.2498, 0.1753], ["N", "2a", 0.2086, 0, 0.0022], ["N", "2a", 0.277, 0, 0.6695], ["N", "2a", 0.6919, 0, 0.0059], ["N", "2a", 0.7506, 0, 0.6437], ["N", "4b", 0.0273, 0.2674, 0.1858], ["N", "4b", 0.439, 0.2528, 0.5054]], "starting_structure": "an ordered model of a disordered alloy, made by putting other elements into a structure from the Materials Project or the Crystallography Open Database and relaxing it with the learned potential PET-OMat"}, "defect_in_r²SCAN": {"supercell_vectors_Å": [[-5.07, 6.315, 5.478], [5.07, 6.315, -5.478], [-5.1, 6.315, -5.481]], "the_16_nearest_atoms_from_the_guest_by_charge_Å": {"0": [["N", -0.7, -1.68, -0.9], ["N", -0.7, 1.68, -0.9], ["N", 2.08, 0.0, 0.1], ["N", -0.45, 0.0, 2.06], ["Al", -0.02, -1.6, -2.64], ["Al", -0.02, 1.6, -2.64], ["Al", 2.53, 1.6, -0.84], ["Al", 2.53, -1.6, -0.84], ["Al", -2.56, -1.59, -0.87], ["Al", -2.56, 1.59, -0.87], ["In", -2.57, 0.0, 1.83], ["Al", -0.08, -3.17, 0.04], ["Al", -0.08, 3.17, 0.04], ["Al", 2.56, 0.0, 1.93], ["N", -3.26, 0.0, -0.11], ["Al", 0.01, 1.62, 2.89]], "-1": [["N", -0.47, 0.01, 1.97], ["N", -0.74, -1.67, -0.95], ["N", -0.74, 1.68, -0.95], ["N", 2.08, 0.0, 0.04], ["Al", 2.5, -1.58, -0.88], ["Al", 2.5, 1.59, -0.88], ["Al", -0.05, -1.6, -2.68], ["Al", 2.5, 0.0, 1.88], ["Al", -0.05, 1.61, -2.68], ["In", -2.55, 0.01, 1.82], ["Al", -0.11, -3.15, 0.0], ["Al", -0.11, 3.16, 0.0], ["Al", -2.61, -1.57, -0.9], ["Al", -2.6, 1.58, -0.9], ["Al", -0.03, -1.57, 2.82], ["Al", -0.03, 1.58, 2.82]]}}}, "notes": {"on all the methods": ["Charges from +1 to −1 were calculated, in a supercell of 64 atoms whose images lie 9.8 Å apart. There, at one mean-value k-point, away from Γ, VASP relaxed 55 defect structures with PBEsol, and then, with r²SCAN, the best at each charge that the defect held. A relaxation stops, often at its first step in the second functional, once it is predicted to gain under 4 meV more in the first or 8 meV in the second (16 after its first step), and that gain is counted. One that runs out of steps may have up to 50 meV left. The size correction (after Kumagai and Oba) uses a static permittivity of 8.3 to 9.5 by axis. Of the structures in PBEsol, 4 began from random distortions on the reported site, at a charge of −1. Where PBEsol left other forms near the best there, the lowest few were relaxed in r²SCAN too. That stage found no clearly lower state that is counted. Each of three sites of Al had its own search through the charges. The numbers here are for the site Al1, on which the defect costs least in r²SCAN, to within 0.05 eV, at a charge of 0. Of the five sites that Al has, only three were calculated.", "The levels on the other sites are only for information, and are from r²SCAN's energies in the first supercell, counted from HSE06's valence-band top. On Al5 it costs 0.10 eV more in mid-gap, and has (0/−1) at 0.97 eV. On Al4 it costs 0.32 eV more in mid-gap, and has (0/−1) at 0.96 eV.", "Only the nearest neighbours are listed, so longer bonds may be left out.", "An element's sites are numbered in the order in which the structure lists them.", "Every value leaves out spin–orbit coupling, which in r²SCAN hardly changes the host's gap.", "The host was relaxed with its symmetry kept. On a coarser k-mesh that both codes took, VASP's gap with the supercell's PAW files differs from our DFT code's in HSE06 by −0.011 eV (−0.2%), and in DD-RSH-CAM by −0.041 eV (−0.8%). The conduction-band bottom is set by our DFT code's gap, so depths below it from VASP's cells would change by as much against VASP's own.", "DD-RSH-CAM's share of exact exchange comes from the electronic permittivity in r²SCAN, and wasn't made self-consistent. Fitted to the screening in the random-phase approximation on r²SCAN's bands, its inverse range is 1.43 Å⁻¹.", "The search can still miss a lower structure. In 91 settled defects of a random sample, twelve further random starting structures at each charge that they held lowered the least energy at some Fermi level by over 0.1 eV in 11, in r²SCAN's first supercell. The median of those falls was 0.4 eV (17% of the gap), and the largest 1.9 eV. Counting unstable charges too, 27 of 424 states fell by over 0.1 eV. This record's values include no such further random structures.", "To scale any error here, 0.1 eV is 2.2% of this crystal's gap in HSE06. The tests and other runs of ours that the methods' notes cite mostly used earlier builds of the programs."], "on r²SCAN": ["Aligned by the mean electrostatic potential, HSE06's valence-band top lies 0.63 eV below r²SCAN's, and its conduction-band bottom 0.09 eV above r²SCAN's, whose gap is 3.81 eV with the supercell's settings. Unless it is said below, a deep level stays put while those edges move, so its depth changes by that edge's shift.", "With r²SCAN, VASP also relaxed the states that are stable or nearly so in a larger supercell, of 128 atoms whose images lie 12.0 Å apart, and corrected them likewise. That changed their energies by +0.01 eV at 0 with the hole trapped and +0.02 eV at −1. The results include those changes, while the structures are the first cell's. Any other charge takes the change of the nearest one that was repeated without a trapped carrier. Counting from the valence-band top, the first cell alone gave (0/−1) at 0.86 eV.", "At the level (0/−1) the hole is localised on a single N (one with 2 Al, 1 In and 1 Mg neighbours), though it is at the point of spreading. Its energy is taken from the orbital that it empties, in the distorted cell with that orbital filled, since r²SCAN would spread it out, and moves with the valence-band top from r²SCAN to HSE06. It isn't known whether the defect can turn positive, since no starting structure put a second hole into the first one's distortion.", "At a charge of −1, it has 4 N at 2.03 to 2.08 Å, where Al had 4 N at 1.89 to 1.92 Å. At a charge of 0 the defect has the localised hole. 40% of its orbital is on one N, with 24% in all on three more N and 9% on one In nearby. The first N's 2 bonds to Al, of 1.84 Å, lengthen by 0.04 Å, its bond to Mg, of 2.03 Å, lengthens by 0.09 Å, and its bond to In, of 2.09 Å, lengthens by 0.04 Å.", "By these energies the crystal can't form from N₂ at 1000 K and 1 bar (−1.03 eV for N), so, of the growths that its competing phases allow, the one that needs the least of that gas is taken, whether or not it is the best. These energies put the crystal 45 meV per atom above its competing phases of other formulas, so it is taken as level with them, which narrows the chemical potentials' range or fixes them.", "The following capture's numbers are only for information, and aren't settled, since the carrier is loosely trapped, and in an earlier test in GaN such a one's emission came out 0.8 eV too low, or 23% of its gap. At a charge of 0 the defect can capture an electron from the conduction-band bottom, which frees 3.66 eV. The atoms then move, by 0.9 amu^½ Å in mass-weighted distance, and give 0.51 eV to phonons, so the emission peaks at 3.14 eV. That relaxation includes its change of +0.08 eV from the first supercell to the larger one in r²SCAN. Of the first supercell's 0.43 eV, 0.20 eV is the correction for the cell's size, mostly for the ions' polarisation beyond it. The motion and its forces are only those within the cell. By the forces that set off that motion, the phonons' mean energy is 73 meV, and so the Huang–Rhys factor is 7.0. That makes the band 0.46 eV wide at half its height in the cold, and 0.48 eV at 300 K. The two states' parabolas cross 4.8 eV up, which is the classical barrier to capture without light. Any error in HSE06's gap passes into these energies.", "With the Fermi level at the valence-band top, the formation energy is 3.75 eV at a charge of +1. By these runs that charge is never stable, and in a larger cell the defect may not keep it.", "With the Fermi level less than 2.03 eV below the conduction-band bottom its energy is below zero, so it would form until it had pushed the Fermi level back.", "In GaN, two holes that spread as far over their neighbours as this one still came out about 0.2 eV too deep, or 6% of its gap, in the larger supercell. HSE06 often makes so wide a gap too narrow, by a few tenths of an eV or, in the widest, by over 2 eV, so levels may lie further from one edge or both than is given, and one just inside the true gap may be missed. The edges' error also passes into the formation energies of charged states, and of those with a shallow or localised carrier.", "The chemical potentials rest on energies at 0 K in r²SCAN, by our DFT code, of the elements, the host and any competing phases, each relaxed within its symmetry and searched for lower magnetic states in small cells. Those phases were picked from lists of known and predicted crystals by earlier calculations and learned potentials' estimates, so one may have been missed. Unmeasured cells that seem to be only the host with a little of the guest weren't counted."], "on HSE06": ["Our DFT code then relaxed the perfect cell and three of the defect's structures in HSE06, on the same lattice. The perfect cell's atoms moved by up to 0.01 Å, which gained 0.01 eV, and the defect's structures were given the same moves beforehand. The valence-band top and the gap of 4.54 eV are HSE06's by our DFT code for the crystal's own cell, whose atoms were relaxed likewise, but on a k-mesh and with its symmetry kept. That widened the gap by 0.01 eV.", "At each structure's end our DFT code searched for a lower electronic state, with the net spin free. The atoms were held in that search, so it can miss a state that is lower only once they have moved. For the states that count it found none more than 0.03 eV lower.", "With r²SCAN, VASP also relaxed the states that are stable or nearly so in a larger supercell, of 128 atoms whose images lie 12.0 Å apart, and corrected them likewise. That changed their energies by +0.01 eV at 0 and +0.02 eV at −1. HSE06 wasn't run in that cell, and its energies at those charges are given the same changes. Any other charge takes the change of the nearest one that was repeated without a trapped carrier. Where its own hole is spread and not trapped, that state takes the change of the one without it.", "As the Fermi level rises through the gap, the defect's charge goes from 0 to −1. (0/−1) isn't settled: at a charge of 0, the study in r²SCAN, with self-interaction taken out, traps its hole, and the hybrid binds it less than that study does, and by under 0.6 eV if at all, starting from a structure from that study. It isn't known whether the defect can turn positive.", "Counting from the valence-band top, the study from r²SCAN's energies, in HSE06's gap of 4.53 eV on r²SCAN's structure, has (0/−1) at 0.87 eV. That study's energy at a charge of 0 isn't plain r²SCAN's, whose self-interaction tends to spread a carrier. The trapped hole's energy is taken from its orbital, as calculated in the same structure without that carrier.", "At a charge of −1, it has 4 N at 2.03 to 2.08 Å, where Al had 4 N at 1.89 to 1.92 Å.", "The defect's own relaxation in HSE06 gained 0.01 eV at +1 and 0.00 eV at −1. With self-interaction taken out, the study in r²SCAN traps a hole 0.87 eV from the valence-band top, at a charge of 0. Methods can differ by half an eV or more on such a carrier, even on one structure.", "These further numbers aren't settled. A state at a charge of 0 isn't counted, since a carrier is bound less than in r²SCAN with its self-interaction taken out. If it is counted, then by HSE06's own states, at +1, 0 and −1, (0/−1) lies 0.56 eV above the valence-band top. The energy of so spread a hole depends on the cell. At its one k-point, the perfect crystal's highest filled level lies 0.10 eV below the valence-band top, and the hole gains up to 0.19 eV by exchange with itself.", "No starting structure put a second hole into the first one's distortion, so a state with two may lie lower than any here, which would deepen its level or add one.", "HSE06 often makes so wide a gap too narrow, by a few tenths of an eV or, in the widest, by over 2 eV, so levels may lie further from one edge or both than is given, and one just inside the true gap may be missed."], "on DD-RSH-CAM": ["Our DFT code then relaxed the perfect cell and four of the defect's structures in DD-RSH-CAM, on the same lattice. The perfect cell's atoms moved by up to 0.01 Å, which gained 0.01 eV, and the defect's structures were given the same moves beforehand. The valence-band top and the gap of 5.22 eV are DD-RSH-CAM's by our DFT code for the crystal's own cell, whose atoms were relaxed likewise, but on a k-mesh and with its symmetry kept. That widened the gap by 0.01 eV. DD-RSH-CAM's share of exact exchange falls from 100% at short range to 22% at long range, which is the inverse of the crystal's electronic permittivity, and is half way between at 0.3 Å.", "At each structure's end our DFT code searched for a lower electronic state, with the net spin free. The atoms were held in that search, so it can miss a state that is lower only once they have moved. For the states that count it found none more than 0.03 eV lower.", "At a charge of +1 the defect was also relaxed from this hybrid's state at a charge of 0, with a further hole put on another N nearby, which gave the state that counts, whose gain on relaxing is from there. It takes the larger supercell's change at 0, whatever is said of its own charge.", "With r²SCAN, VASP also relaxed the states that are stable or nearly so in a larger supercell, of 128 atoms whose images lie 12.0 Å apart, and corrected them likewise. That changed their energies by +0.01 eV at 0 and +0.02 eV at −1. DD-RSH-CAM wasn't run in that cell, and its energies at those charges are given the same changes. Any other charge takes the change of the nearest one that was repeated without a trapped carrier. Where its own hole is spread and not trapped, that state takes the change of the one without it.", "As the Fermi level rises through the gap, the defect's charge goes from +1 to 0, then −1. (+1/0) lies 0.45 eV above the valence-band top and 4.77 eV below the conduction-band bottom. (0/−1) lies 1.12 eV above the valence-band top and 4.09 eV below the conduction-band bottom.", "Counting from the valence-band top, the study from r²SCAN's energies, in HSE06's gap of 4.5 eV, has (0/−1) at 0.87 eV. That puts (0/−1) 3.66 eV below HSE06's conduction-band bottom. That study's energy at a charge of 0 isn't plain r²SCAN's, whose self-interaction tends to spread a carrier. The trapped hole's energy is taken from its orbital, as calculated in the same structure without that carrier.", "At a charge of −1, it has 4 N at 2.03 to 2.08 Å, where Al had 4 N at 1.89 to 1.92 Å. At a charge of 0, with one unpaired electron and 60% of the atoms' spin on one N, it has 4 N at 2.03 to 2.17 Å, where Al had 4 N at 1.89 to 1.92 Å. At a charge of +1, with two unpaired electrons and 62% of the atoms' spin on two N, it has 4 N at 2.00 to 2.27 Å, where Al had 4 N at 1.89 to 1.92 Å.", "The defect's own relaxation in DD-RSH-CAM gained 0.28 eV at +1, 0.05 eV at 0 and 0.01 eV at −1. With self-interaction taken out, the study in r²SCAN traps a hole 0.87 eV from the valence-band top, at a charge of 0. Methods can differ by half an eV or more on such a carrier, even on one structure.", "At a charge of 0 the defect can capture an electron from the conduction-band bottom, which frees 4.09 eV. The atoms then move, by 1.5 amu^½ Å in mass-weighted distance, and give 0.69 eV to phonons, so the emission peaks at 3.40 eV. Of that relaxation, 0.19 eV is the correction for the cell's size, mostly for the ions' polarisation beyond it. The motion and its forces are only those within the cell. By the forces that set off that motion, the phonons' mean energy is 68 meV, and so the Huang–Rhys factor is 10. That makes the band 0.51 eV wide at half its height in the cold, and 0.55 eV at 300 K. The two states' parabolas cross 4.2 eV up, which is the classical barrier to capture without light. Any error in DD-RSH-CAM's gap passes into these energies. Stiff modes rule the phonons' mean energy, so the Huang–Rhys factor is a lower bound. This hybrid's light, as it's calculated here, wasn't checked against measurement.", "The search can miss holes that are trapped on separate anions, and the hybrid was given a further start for them only where its notes say so, on one choice of atoms. So a state with several holes may lie lower than any here, by some tenths of an eV or more, which would move or add levels on the valence band's side.", "A further hole began with its spin parallel to the others. "]}, "run_times": ["HSE06 single point, with a search for lower states, in our DFT code (64 atoms): 89 s on 8 vCPUs (AMD EPYC).", "HSE06 relaxation, with a search for lower states, in our DFT code, 4 runs (64 atoms): 68 to 990 s each on 8 vCPUs (AMD EPYC, Intel Xeon).", "HSE06 band edges of the host in our DFT code (16 atoms): 20 s on 16 vCPUs (AMD EPYC).", "HSE06 relaxation of the host's own cell in our DFT code (16 atoms): 82 s on 8 vCPUs (Intel Xeon).", "HSE06 band edges of the host in our DFT code (16 atoms): 69 s on 8 vCPUs (Intel Xeon).", "DD-RSH-CAM single point, with a search for lower states, in our DFT code, 2 runs (64 atoms): 201 to 221 s each on 8 vCPUs (AMD EPYC, Intel Xeon).", "DD-RSH-CAM relaxation, with a search for lower states, in our DFT code, 5 runs (64 atoms): 85 to 1,289 s each on 8 vCPUs (AMD EPYC, Intel Xeon).", "DD-RSH-CAM band edges of the host in our DFT code (16 atoms): 29 s on 16 vCPUs (AMD EPYC).", "DD-RSH-CAM relaxation of the host's own cell in our DFT code (16 atoms): 123 s on 8 vCPUs (Intel Xeon).", "DD-RSH-CAM band edges of the host in our DFT code (16 atoms): 55 s on 8 vCPUs (Intel Xeon).", "HSE06 single point of a reference in our DFT code, 2 runs (1 to 2 atoms): 12 to 24 s each on 8 vCPUs (AMD EPYC).", "r²SCAN single point, with a search for lower states, in our DFT code, 3 runs (64 atoms): 17 to 33 s each on 8 vCPUs (AMD EPYC).", "r²SCAN single point of a reference in our DFT code, 2 runs (1 to 2 atoms): 3 s each on 8 vCPUs (AMD EPYC)."]}